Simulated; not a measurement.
{"formula": "BiScO3", "space_group": "C2/c", "property": "point defect", "of": {"defect": "interstitial H"}, "method": {"name": "HSE06 supercell at one k-point, with the atoms held where r²SCAN left them after a search in PBEsol, and corrected for its size", "program": "VASP 6.6.1, with our DFT code for the band gap and the permittivities, and pydefect 0.10.1 for the correction", "known_error": "Hydrogen's levels were 0.09 eV from measured ones on average in eight semiconductors, though in wide gaps it came out deep where a shallow state is also seen."}, "notes": ["Charges from +1 to −1 were calculated, in a supercell of 60 atoms whose images lie 9.9 Å apart. There, at one mean-value k-point, away from Γ, VASP relaxed eleven defect structures with PBEsol, and then, with r²SCAN, the best at each charge that the defect held. A relaxation stops, often at its first step in the second functional, once it is predicted to gain under 4 meV more in the first or 8 meV in the second, and that gain is counted. One that runs out of steps may have up to 50 meV left. The size correction (after Kumagai and Oba) uses a static permittivity of 22 to 55 by axis.", "Only its likeliest places were calculated, so a lower one may have been missed. Only the nearest neighbours are listed, so longer bonds may be left out.", "In such a compound of Bi, HSE06's gap may be too wide as well as too narrow, and the levels' depths err with it.", "The remaining notes are on the crystal's structure and ground state.", "With spin–orbit coupling a gap in r²SCAN is usually too narrow, so it needn't be nearer the real one than the gap without."], "structure": {"cell": {"a": 9.889, "b": 5.834, "c": 10.063, "beta": 108.47}, "sites": [["Bi", "8f", 0.1354, 0.1826, 0.6337], ["Sc", "4c", 0.25, 0.25, 0], ["Sc", "4e", 0, 0.2479, 0.25], ["O", "8f", 0.0809, 0.182, 0.082], ["O", "8f", 0.1474, 0.0317, 0.8344], ["O", "8f", 0.1602, 0.4642, 0.3673]], "relaxed_in": "r²SCAN", "starting_structure": "a calculated one from the Materials Project"}, "values": {"host_band_gap_eV": 3.89, "stable_charges": [1, -1], "transition_levels": [{"charges": "+1/-1", "above_valence_band_eV": 3.33, "below_conduction_band_eV": 0.56}]}, "ground_state": {"method": "r²SCAN", "program": "our DFT code", "energy_above_hull_meV_per_atom": 25, "magnetic_order": "none"}, "notes_on_the_results": {"notes": ["VASP then ran HSE06 on four of the defect's structures and on the perfect cell, with the atoms held. Those are the states that were stable in r²SCAN or might become so, and the hybrid hasn't tested any other charge. The valence-band top is the perfect cell's highest level, moved by r²SCAN's step from its k-point to the true top, and the gap of 3.9 eV is HSE06's by our DFT code. These values leave out spin–orbit coupling, which narrows the ground state's gap by 0.28 eV.", "As the Fermi level rises through the gap, the defect's charge goes from +1 to −1. (+1/−1) lies 3.33 eV above the valence-band top and 0.56 eV below the conduction-band bottom. It takes more than one electron at once (negative U), and there the charge 0 lies 0.36 eV higher.", "Counting from the valence-band top, the study from r²SCAN's energies, in the same gap, has (+1/−1) at 3.13 eV.", "At a charge of +1, it has 1 O at 0.97 Å. At a charge of −1, it has 1 Bi at 1.85 Å, 1 Sc at 2.05 Å and 1 O at 2.12 Å.", "The remaining notes are on the crystal's structure and ground state.", "The crystal's relaxation began in space group Cc with 20 atoms in the primitive cell, and ended within 0.03 Å of the higher symmetry of space group C2/c.", "Without spin–orbit coupling, a wide gap in r²SCAN of an oxide of Bi is typically within about 10% of the measured edge of absorption."]}, "run_times": {"this_property": ["Our DFT code, r²SCAN single point (20 atoms, 32 k-points): 11 s on 4 vCPUs (AMD EPYC).", "Our DFT code, r²SCAN single point (20 atoms, 192 k-points): 18 s on 16 vCPUs (AMD EPYC).", "Our DFT code, HSE06 single point with band energies (20 atoms, 24 k-points, bands at 1 k-point): 76 s on 16 vCPUs (AMD EPYC).", "Our DFT code, r²SCAN single point with band energies (20 atoms, 64 k-points, bands at 4 k-points): 17 s on 4 vCPUs (AMD EPYC).", "Our DFT code, r²SCAN DFPT Γ-point phonons, permittivity and Born charges with their ground state (20 atoms, 32 k-points, further k-points of its own for the field's response): 2.5 min on 4 vCPUs (AMD EPYC 9R45).", "Our DFT code, r²SCAN DFPT Γ-point phonons with their ground state (20 atoms, 147 k-points): 7 s on one H100 GPU.", "pydefect, finite-size charge corrections, 21 runs: 2 to 3 s each on 4 vCPUs, summing to 56 s.", "Its runs, timed or not, include those on the perfect crystal, and the semilocal search for the defect's structures."]}}